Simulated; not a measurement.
{"formula": "Np2AuSb4", "space_group": "P-4m2", "property": "plasma frequency and Fermi velocity", "method": {"name": "r²SCAN+rVV10", "program": "The DFT code and BoltzTraP2 26.3.1", "known_error": "In our tests on 28 metals, its plasma frequencies missed the measured ones by 13% in the median and were mostly too high, most of all in the magnets Fe and FeSn, at 1.7 and 2.6 times the measured."}, "notes": ["BoltzTraP2 interpolated the bands from 9610 irreducible k-points. The sums over the Fermi surface are at 300 K, without spin–orbit coupling. The plasma frequency is Drude's, unscreened. All electrons are taken to have one mean free path λ, which isn't calculated. Correlations that make electrons heavier are left out.", "In reality an actinide's 5f bands are much changed by spin–orbit coupling and by correlation, which are left out, so these figures are only a rough guide wherever those bands reach the Fermi level.", "These are the figures of the magnetic order that is given, and can change much with that order.", "The remaining notes are on the crystal's structure and ground state.", "A partly filled 5f shell has several states in r²SCAN, and a calculation can end in one that is up to 0.1 eV per atom above the lowest, with another gap and another ranking of the magnetic orders. In our tests, r²SCAN's volumes for metals with moments on uranium, plutonium or americium ran from 6% too small to 15% too large.", "The ground state's moments on neptunium are the spins alone, without the orbital moments that spin–orbit coupling brings. The real moments on neptunium, and their order, may be quite different, and in many such metals they vanish.", "DFT can miss strong correlation in the 5f bands of neptunium, so the real states at the Fermi level may be quite different.", "r²SCAN+rVV10 can give a metal moments that are too large, or that the real one lacks, and can choose the wrong order."], "caution": "The crystal's structure or ground state is in some doubt; see the notes after the results.", "structure": {"cell": {"a": 4.393, "c": 9.728}, "sites": [["Np", "2g", 0, 0.5, 0.2438], ["Au", "1a", 0, 0, 0], ["Sb", "1c", 0.5, 0.5, 0.5], ["Sb", "1d", 0, 0, 0.5], ["Sb", "2g", 0, 0.5, 0.8359]], "relaxed_in": "r²SCAN+rVV10", "starting_structure": "a calculated one from the Alexandria database"}, "values": {"plasma_frequency_eV": 3.13, "rms_fermi_velocity_1e5_m_per_s": 4.08, "resistivity_times_mean_free_path_1e-16_ohm_m2": 22.8, "lowest_plasma_frequency_eV": 1.84, "highest_plasma_frequency_eV": 3.6, "resistivity_times_mean_free_path_along_best_axis_1e-16_ohm_m2": 17.6, "resistivity_times_mean_free_path_along_worst_axis_1e-16_ohm_m2": 55.2}, "ground_state": {"method": "r²SCAN+rVV10", "program": "dft", "energy_above_hull_meV_per_atom": 0, "magnetic_order": "antiferromagnetic", "kind_of_order_is_decided_in_this_method": false}, "notes_on_the_results": {"notes": ["The plasma frequency is 3.60 eV in the ab plane and 1.84 along c, with a root mean square of 3.13. On their own k-mesh, these sums have 0.60 states per eV and atom at the Fermi level.", "The resistivity times λ is 17.6 × 10⁻¹⁶ Ω m² in the ab plane and 55.2 along c, with a harmonic mean of 22.8.", "The remaining notes are on the crystal's structure and ground state.", "The magnetic order is undecided, since the lowest states are too close to rank with confidence."]}, "run_times": {"this_property": ["r²SCAN+rVV10 single point with band energies, 23 runs (7 atoms, 486 k-points, spin-polarised): from 43 s (bands at 82 k-points) to 6.7 min (bands at 1,068 k-points) on 16 vCPUs, summing to 79 min.", "BoltzTraP2, band interpolation and Boltzmann transport, 4 runs (7 atoms, 12 bands): from 6 s (82 irreducible k-points) to 13 s (1,325 irreducible k-points) on 4 vCPUs (AMD EPYC), summing to 35 s.", "BoltzTraP2, band interpolation and Boltzmann transport, 2 runs (7 atoms, 12 bands): 41 s (3,630 irreducible k-points) and 4.8 min (9,610 irreducible k-points) on 32 vCPUs (AMD EPYC).", "Together these used 24 vCPU-hours."]}}